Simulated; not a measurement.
{"formula": "MgAg3ZnAl", "space_group": "Cmcm", "property": "Bader charges", "method": {"name": "r²SCAN, with Bader's analysis of the density", "program": "our DFT code", "known_error": "In our tests on over 100 crystals, our DFT code's and VASP's mean charges of an element differed by 0.01 e in the median, and by about 0.3 e at most, in perchlorates, where our DFT code's match a calculation with all the electrons."}, "notes": ["Sites are numbered by element in the order of the structure's list, and are given only where an element's atoms differ by 0.05 e or more.", "A Bader charge is not an oxidation state: in a salt it's usually smaller, and in an alloy it also counts how the atoms share the space.", "Our own script averages the atoms' charges, and gives any maximum of the density on a bond between two like atoms of a non-metal or metalloid to those atoms.", "Electrons between the atoms, as in an electride, count as an atom's unless the density has a maximum there."], "caution": "The crystal's structure or ground state is in some doubt; see the notes after the results.", "structure": {"cell": {"a": 4.032, "b": 11.956, "c": 8.24}, "sites": [["Mg", "4c", 0, 0.1765, 0.25], ["Ag", "4c", 0, 0.8478, 0.25], ["Ag", "8f", 0, 0.3417, 0.505], ["Zn", "4c", 0, 0.5023, 0.25], ["Al", "4a", 0, 0, 0]], "relaxed_in": "r²SCAN", "starting_structure": "a calculated one from the Alexandria database"}, "values": {"mean_charges_e": {"Mg": 1.58, "Ag": -0.72, "Zn": -0.17, "Al": 0.76}, "charges_of_unlike_sites_e": {"Ag1": -0.62, "Ag2": -0.77}, "mean_basin_volumes_Å3": {"Mg": 5.9, "Ag": 21.3, "Zn": 16.1, "Al": 13.4}}, "ground_state": {"method": "r²SCAN", "program": "our DFT code", "energy_above_hull_meV_per_atom": 33, "magnetic_order": "none"}, "notes_on_the_results": {"notes": ["The remaining notes are on the crystal's structure and ground state.", "The crystal's relaxation moved far from the starting structure."]}, "run_times": {"this_property": ["Our DFT code, r²SCAN single point with Bader charges (12 atoms, 432 k-points): 33 s on 4 vCPUs (AMD EPYC)."]}}